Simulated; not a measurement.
{"formula": "BaRhF6", "space_group": "R-3m", "property": "orbital make-up of the electronic states", "method": {"name": "r²SCAN, with Löwdin's projections of the states", "program": "our DFT code", "known_error": "In our tests on 61 crystals, our DFT code and VASP agreed within 0.05 eV on a centre and 1 point on a share nine times in ten, but another choice of orbitals often changes a share by 10 to 60% of itself, and typically moves a centre by 0.1 eV, or by 0.3 for an early metal's d and 0.7 for a metal's p."}, "notes": ["Our DFT code projects the states on free atoms' orbitals, made orthogonal by Löwdin's method, and our own script averages over energy, so counts and shares are approximate.", "A shell's centre is the mean energy of the middle 80% of its filled states, over all its element's atoms, and its marks are the means around their 10% and 90% points. Its count includes its share of the bonds, so a formally empty shell has one too.", "What a shell has below the lowest energy that is counted, as in the 2s bands of N, O and F, is left out, so its count can be short.", "Energies are from the valence-band top, and states are counted down to −12 eV, or −17 for Ba 5p. A shell may have gaps between its marks, so its centre is a mean and needn't be a level. Weight in a distant band can pull a mark far out, and the centre too.", "The shares of the highest filled and the lowest empty state are means over any states that are degenerate with them. Those within 0.3 eV can differ, since a flatter band nearby can outweigh that state.", "The rest of the states lies in shells that aren't named, such as most elements' outer s, or in no orbital, as between the atoms. Most metals' empty p shells aren't projected on, so their neighbours' counts and shares take in part of that weight.", "The empty d shell of Ba is projected on for the shares, and not for the counts.", "The d shell of Ba is wide enough to take in part of the neighbours' states, so its weight in the filled states can be too high.", "These states are calculated without spin–orbit coupling, which would split Ba 5p.", "The remaining notes are on the crystal's structure and ground state.", "r²SCAN can choose the wrong magnetic order, or give one to a crystal that really has none."], "caution": "The crystal's structure or ground state is in some doubt; see the notes after the results.", "values": {"filled_shells": {"Ba 5p": {"electrons_per_atom": 6.0, "centre_eV": -10.37, "lower_mark_eV": -10.5, "upper_mark_eV": -9.2}, "Rh 4d": {"electrons_per_atom": 6.6, "centre_eV": -3.35, "lower_mark_eV": -6.3, "upper_mark_eV": -0.2}, "F 2p": {"electrons_per_atom": 5.6, "centre_eV": -3.67, "lower_mark_eV": -5.8, "upper_mark_eV": -2.1}}, "shares_within_0.3_eV_of_the_valence_band_top_percent": {"Rh 4d": 62, "F 2p": 35, "Ba 5d": 1, "the rest": 2}, "shares_within_0.3_eV_of_the_conduction_band_bottom_percent": {"Rh 4d": 68, "F 2p": 31, "Ba 5d": 1, "the rest": 1}, "shares_of_the_highest_filled_state_percent": {"Rh 4d": 59, "F 2p": 39, "the rest": 2}, "shares_of_the_lowest_empty_state_percent": {"Rh 4d": 69, "F 2p": 29, "Ba 5d": 1, "the rest": 1}, "other_spins_edge_below_the_valence_band_top_eV": 0.34, "other_spins_edge_above_the_conduction_band_bottom_eV": 2.16, "top_and_bottom_have_opposite_spins": false}, "structure": {"cell": {"a": 7.475, "c": 7.197}, "sites": [["Ba", "3a", 0, 0, 0], ["Rh", "3b", 0, 0, 0.5], ["F", "18h", 0.1174, 0.8826, 0.6624]], "relaxed_in": "r²SCAN", "starting_structure": "a calculated one from the Materials Project"}, "ground_state": {"method": "r²SCAN", "program": "our DFT code", "energy_above_hull_meV_per_atom": 5, "magnetic_order": "ferromagnetic", "kind_of_order_is_decided_in_this_method": false}, "notes_on_the_results": {"notes": ["The highest energy at which Ba 5p holds most of the states is −10.23 eV, and the next band begins 3.45 eV above that.", "The remaining notes are on the crystal's structure and ground state.", "The crystal lies 5 meV per atom above another structure of this formula, one built by analogy with a form of BaIrF₆, in space group R-3.", "The magnetic order is undecided, since the lowest states are too close to rank with confidence.", "A distortion to a lower symmetry strains the crystal by up to 1.6% and shifts atoms by up to 0.02 Å, which is averaged out in the structure that is given.", "Without a U, the gap in r²SCAN of a compound with moments on an open d shell can be several times too narrow.", "The ground state leaves out spin–orbit coupling, which is strong on Rh, and can change or remove the moments, and with them the order and any gap."]}, "run_times": {"this_property": ["Our DFT code, r²SCAN single point with density of states, 2 runs (16 atoms, 120 k-points, 864-point k-mesh for the density of states, spin-polarised): 41 to 47 s each on 16 vCPUs (AMD EPYC).", "Of these, the runs added for the analysis of the shells used 11 vCPU-minutes.", "Of these, the runs added for the analysis of the band edges used 13 vCPU-minutes."]}}